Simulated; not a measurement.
{"formula": "LiBC4O8", "space_group": "Pnma", "property": "band gap under pressure", "method": {"name": "r²SCAN, from cells of slightly less and more volume with the shape and atoms relaxed, at 0 K", "program": "dft", "known_error": "In our tests of r²SCAN on nine mostly stiff crystals without moments, the gap's dE/d ln V was on average 1.0 eV from the measured one and its dE/dP 7 meV per GPa, though a soft crystal's error per GPa can be many times that."}, "notes": ["The remaining notes are on the crystal's structure and ground state.", "The gap in r²SCAN is typically 20 to 30% too narrow, by our tests."], "caution": "Some of these results are doubtful; see the notes after them.", "values": {"gap_slope_with_pressure_meV_per_GPa": -4.1, "gap_slope_with_log_volume_eV": 0.08, "least_direct_gap_slope_with_log_volume_eV": 0.15, "hydrostatic_bulk_modulus_GPa": 18.7}, "structure": {"cell": {"a": 6.428, "b": 7.476, "c": 13.188}, "sites": [["Li", "4c", 0.0213, 0.25, 0.1817], ["B", "4c", 0.0927, 0.25, 0.5414], ["C", "4c", 0.2607, 0.25, 0.0178], ["C", "4c", 0.4117, 0.25, 0.1069], ["C", "8d", 0.1477, 0.6466, 0.1446], ["O", "4c", 0.0732, 0.25, 0.0276], ["O", "4c", 0.1013, 0.25, 0.428], ["O", "4c", 0.3557, 0.25, 0.1948], ["O", "4c", 0.368, 0.25, 0.934], ["O", "8d", 0.0311, 0.5485, 0.1891], ["O", "8d", 0.1985, 0.0949, 0.584]], "relaxed_in": "r²SCAN", "starting_structure": "a measured one from the Crystallography Open Database"}, "ground_state": {"method": "r²SCAN", "program": "dft", "energy_above_hull_meV_per_atom": 115, "band_gap_eV": 3.92, "magnetic_order": "none"}, "notes_on_the_results": {"notes": ["With 2% less and more volume (steps of 0.02 in ln V), and the shape and atoms relaxed, the pressure changes by +0.40 and −0.34 GPa, which is a bulk modulus of 18.7 GPa. Each 1% of volume changes a by 0.36%, b by 0.24% and c by 0.41%.", "The r²SCAN gap changes by −2 meV when squeezed and by +1 meV when stretched, so dE/d ln V is 0.08 eV and dE/dP is −4.1 meV per GPa.", "The least direct gap changes by −3 meV when squeezed and by +2 meV when stretched, so its dE/d ln V is 0.15 eV and its dE/dP is −7.9 meV per GPa.", "A slope of under 1 eV in the volume is within the method's error, so even its sign is unsure."]}, "run_times": {"this_property": ["r²SCAN relaxation in a fixed cell, 8 runs (56 atoms, 64 k-points): from 25 s (3 steps) to 1.8 min (6 steps) on 16 vCPUs, summing to 7.6 min.", "r²SCAN single point with band energies, 3 runs (56 atoms, 18 k-points, bands at 35 k-points): 24 to 34 s each on 16 vCPUs (Intel Xeon), summing to 92 s.", "Together these used 2.4 vCPU-hours."]}}